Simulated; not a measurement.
{"formula": "Au14GeSb", "space_group": "Amm2", "property": "plasma frequency and Fermi velocity", "method": {"name": "r²SCAN", "program": "The DFT code and BoltzTraP2 26.3.1", "known_error": "In our tests on 28 metals, its plasma frequencies missed the measured ones by 13% in the median and were mostly too high, most of all in the magnets Fe and FeSn, at 1.7 and 2.6 times the measured."}, "notes": ["BoltzTraP2 interpolated the bands from 6118 irreducible k-points. The sums over the Fermi surface are at 300 K, without spin–orbit coupling. The plasma frequency is Drude's, unscreened. All electrons are taken to have one mean free path λ, which isn't calculated. Correlations that make electrons heavier are left out."], "structure": {"cell": {"a": 9.628, "b": 5.926, "c": 10.124}, "sites": [["Au", "2a", 0, 0, 0.0009], ["Au", "2a", 0, 0, 0.5], ["Au", "4c", 0.2452, 0, 0.6684], ["Au", "4c", 0.2513, 0, 0.1671], ["Au", "4d", 0, 0.2476, 0.2488], ["Au", "4e", 0.5, 0.246, 0.7496], ["Au", "8f", 0.2458, 0.2471, 0.9171], ["Ge", "2b", 0.5, 0, 0.0073], ["Sb", "2b", 0.5, 0, 0.4963]], "relaxed_in": "r²SCAN", "starting_structure": "a calculated one from the Alexandria database"}, "values": {"plasma_frequency_eV": 5.68, "rms_fermi_velocity_1e5_m_per_s": 8.97, "resistivity_times_mean_free_path_1e-16_ohm_m2": 14.6, "lowest_plasma_frequency_eV": 5.39, "highest_plasma_frequency_eV": 5.89, "resistivity_times_mean_free_path_along_best_axis_1e-16_ohm_m2": 13.8, "resistivity_times_mean_free_path_along_worst_axis_1e-16_ohm_m2": 16.1}, "ground_state": {"method": "r²SCAN", "program": "dft", "energy_above_hull_meV_per_atom": 84, "magnetic_order": "none"}, "notes_on_the_results": {"notes": ["The plasma frequency is 5.89 eV along a, 5.73 along b and 5.39 along c, with a root mean square of 5.68. On their own k-mesh, these sums have 0.28 states per eV and atom at the Fermi level.", "The resistivity times λ is 13.8 × 10⁻¹⁶ Ω m² along b, 14.2 along a and 16.1 along c, with a harmonic mean of 14.6."]}, "run_times": {"this_property": ["r²SCAN single point with band energies, 25 runs (16 atoms, 180 k-points): from 19 s (bands at 55 k-points) to 4.2 min (bands at 556 k-points) on 16 vCPUs (Intel Xeon), summing to 63 min.", "BoltzTraP2, band interpolation and Boltzmann transport, 5 runs (16 atoms, 7 bands): from 8 s (55 irreducible k-points) to 48 s (2,288 irreducible k-points) on 4 vCPUs (Intel Xeon), summing to 2.0 min.", "BoltzTraP2, band interpolation and Boltzmann transport (16 atoms, 7 bands, 6,118 irreducible k-points): 2.1 min on 32 vCPUs (AMD EPYC).", "Together these used 18 vCPU-hours."]}}